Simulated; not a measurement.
{"formula": "Sc2CuIn3", "space_group": "Pmm2", "property": "electric field gradients and quadrupole couplings", "method": {"name": "r²SCAN", "program": "dft", "known_error": "In our tests on 74 crystals, none a known magnet or with a U, 83 quadrupole couplings lay typically 10% from the measured ones, but small ones can be far off, and in four salts with nearly degenerate d orbitals Fe's Mössbauer splittings were mostly 1.6 to 3 times too large."}, "notes": ["The gradients are for atoms at rest. Vzz is the tensor's principal value of largest size. A coupling is the size of eQVzz/h, for the isotope's tabulated quadrupole moment Q (Stone, IAEA, INDC(NDS)-0833, 2021). A site's number counts its element's sites in the structure's order.", "Spin–orbit coupling is left out, which can move the gradients at and beside In. In our tests it moved some heavy elements' by next to nothing, and Bi's in Bi₂Se₃ by over half.", "The gradients are those of the magnetic state, whose order, uneven filling of the orbitals or slight distortion can give a site a gradient or an asymmetry that the structure's symmetry forbids. Where it makes a site's atoms differ, the largest is given. An NQR line leaves out the hyperfine field of that order, which would split it."], "caution": "Some of these results are doubtful; see the notes after them.", "values": {"sites": {"Sc1": {"Vzz_1e21_V_per_m2": -2.97, "asymmetry": 0.0, "isotope": "45Sc", "quadrupole_coupling_size_MHz": 15.8, "highest_NQR_line_MHz": 3.39}, "Sc2": {"Vzz_1e21_V_per_m2": -3.16, "asymmetry": 0.11, "isotope": "45Sc", "quadrupole_coupling_size_MHz": 16.8, "highest_NQR_line_MHz": 3.6}, "Cu": {"Vzz_1e21_V_per_m2": 3.87, "asymmetry": 0.25, "Vzz_axis": "along a", "isotope": "63Cu", "quadrupole_coupling_size_MHz": 20.6, "highest_NQR_line_MHz": 10.4}, "In1": {"Vzz_1e21_V_per_m2": 7.49, "asymmetry": 0.21, "isotope": "115In", "quadrupole_coupling_size_MHz": 140, "highest_NQR_line_MHz": 23.2}, "In2": {"Vzz_1e21_V_per_m2": -11.5, "asymmetry": 0.94, "isotope": "115In", "quadrupole_coupling_size_MHz": 215, "highest_NQR_line_MHz": 33.1}, "In3": {"Vzz_1e21_V_per_m2": 6.55, "asymmetry": 0.13, "isotope": "115In", "quadrupole_coupling_size_MHz": 122, "highest_NQR_line_MHz": 20.3}}}, "structure": {"cell": {"a": 3.314, "b": 4.658, "c": 8.126}, "sites": [["Sc", "1a", 0, 0, 0], ["Sc", "1b", 0, 0.5, 0.4825], ["Cu", "1c", 0.5, 0, 0.3114], ["In", "1c", 0.5, 0, 0.6289], ["In", "1d", 0.5, 0.5, 0.1734], ["In", "1d", 0.5, 0.5, 0.8253]], "relaxed_in": "r²SCAN", "starting_structure": "a calculated one from the Alexandria database"}, "ground_state": {"method": "r²SCAN", "program": "dft", "energy_above_hull_meV_per_atom": 68, "magnetic_order": "ferromagnetic", "kind_of_order_is_decided_in_this_method": false}, "notes_on_the_results": {"notes": ["By Löwdin's projections, Cu's d orbitals hold 9.75 electrons, and dxy + dx²−y² − (dxz + dyz)/2 − dz² is −0.05, with z along the axis of Vzz. These counts move charge from anions to cations, so they compare only between sites with like neighbours, and to about 0.03 electron. A positive imbalance makes Vzz more positive, but uneven p orbitals, which aren't counted, often outweigh it.", "At Sc1, Sc2, In1, In2 and In3, a coarser mesh of k-points may change the gradient by up to a quarter, or by 0.04 × 10²¹ V/m² where it is small.", "Where the asymmetry is near 1, Vzz's sign and axis say little.", "The remaining notes are on the crystal's structure and ground state.", "The magnetic order is undecided, since the lowest states are too close to rank with confidence. DFT often gives a metal weak moments that the real one lacks, so this one's may not be real."]}, "run_times": {"this_property": ["r²SCAN single point with electric field gradients, 2 runs (6 atoms, spin-polarised): 85 s (1,512 k-points) and 2.4 min (3,094 k-points) on 16 vCPUs (AMD EPYC).", "r²SCAN single point (6 atoms, 720 k-points, spin-polarised): 3.0 min on 4 vCPUs (AMD EPYC).", "Together these used 72 vCPU-minutes."]}}